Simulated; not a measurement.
{"formula": "Ba2TmCu3O6", "space_group": "P4/mmm", "property": "shifts of the vibrations at Γ with pressure", "method": {"name": "harmonic modes at Γ, from force constants by displacements in r²SCAN, in cells with 1% less and more volume, with the shape and atoms relaxed, in the same magnetic order", "program": "Our DFT code, with our own scripts for the modes and their slopes", "known_error": "We haven't tested a magnet's slopes against measurement, but in 14 insulators without moments, half of 62 measured slopes, all under 10 cm⁻¹ per GPa, were met within 0.4."}, "notes": ["A Grüneisen parameter is −d ln ν/d ln V, and a slope is that times the frequency over the bulk modulus, both at zero pressure and 0 K.", "In our tests, two codes' Grüneisen parameters differed by up to 0.15 for lines above 170 cm⁻¹, and mostly by up to 0.4 for those from 90 to 150, and none under 90 was compared. For a line near 90 cm⁻¹ that pressure softens fast, they were −5.9 and −4.4.", "Polar modes are taken at their transverse frequencies.", "Our tests of these vibrations against measurement had no crystal with a partly filled 4f shell in the core.", "The remaining notes are on the crystal's structure and ground state.", "Tm is calculated as trivalent, with its 4f electrons held in the core, so their moment and levels are left out. Its PAW file is pslibrary's, regenerated with an added f projector that was set by agreement with VASP.", "Tm's empty 4f level may really lie below the conduction band, and narrow the gap.", "r²SCAN can choose the wrong magnetic order, or give one to a crystal that really has none."], "caution": "Some of these results are doubtful; see the notes after them.", "structure": {"cell": {"a": 3.826, "c": 11.885}, "sites": [["Ba", "2g", 0, 0, 0.3048], ["Tm", "1a", 0, 0, 0], ["Cu", "1d", 0.5, 0.5, 0.5], ["Cu", "2h", 0.5, 0.5, 0.1313], ["O", "2h", 0.5, 0.5, 0.3487], ["O", "4i", 0, 0.5, 0.1171]], "relaxed_in": "r²SCAN", "starting_structure": "a calculated one from the Open Quantum Materials Database"}, "values": {"highest_mode_slope_cm-1_per_GPa": 7.0, "highest_mode_gruneisen_parameter": 1.05, "least_gruneisen_parameter_of_modes_from_50_cm-1": 0.63, "modes": [{"frequency_cm-1": 51, "symmetry": "Eg", "allowed_in": "Raman", "gruneisen_parameter": 1.0, "slope_cm-1_per_GPa": 0.6, "kinetic_energy_and_motion": "Ba 84%"}, {"frequency_cm-1": 65, "symmetry": "Eu", "allowed_in": "infrared", "gruneisen_parameter": 2.3, "slope_cm-1_per_GPa": 1.6, "kinetic_energy_and_motion": "Tm 41%, Ba 33%, Cu 18%"}, {"frequency_cm-1": 88, "symmetry": "A2u", "allowed_in": "infrared", "gruneisen_parameter": 3.0, "slope_cm-1_per_GPa": 2.8, "kinetic_energy_and_motion": "Cu 62%, O 17%"}, {"frequency_cm-1": 114, "symmetry": "Eu", "allowed_in": "infrared", "gruneisen_parameter": 2.4, "slope_cm-1_per_GPa": 2.9, "kinetic_energy_and_motion": "Cu 69%, Ba 25%"}, {"frequency_cm-1": 125, "symmetry": "A1g", "allowed_in": "Raman", "gruneisen_parameter": 1.1, "slope_cm-1_per_GPa": 1.4, "kinetic_energy_and_motion": "Ba 71%, Cu 27%"}, {"frequency_cm-1": 131, "symmetry": "A1g", "allowed_in": "Raman", "gruneisen_parameter": 0.8, "slope_cm-1_per_GPa": 1.2, "kinetic_energy_and_motion": "Cu 71%, Ba 28%"}, {"frequency_cm-1": 134, "symmetry": "Eg", "allowed_in": "Raman", "gruneisen_parameter": 1.5, "slope_cm-1_per_GPa": 2.1, "kinetic_energy_and_motion": "Cu 67%, O 24%"}, {"frequency_cm-1": 136, "symmetry": "A2u", "allowed_in": "infrared", "gruneisen_parameter": 1.4, "slope_cm-1_per_GPa": 2.0, "kinetic_energy_and_motion": "Ba 44%, Cu 37%, O 19%"}, {"frequency_cm-1": 149, "symmetry": "Eu", "allowed_in": "infrared", "gruneisen_parameter": 1.3, "slope_cm-1_per_GPa": 2.0, "kinetic_energy_and_motion": "Cu 43%, Tm 35%, O 18%"}, {"frequency_cm-1": 169, "symmetry": "A2u", "allowed_in": "infrared", "gruneisen_parameter": 0.7, "slope_cm-1_per_GPa": 1.1, "kinetic_energy_and_motion": "Tm 53%, Cu 35%"}, {"frequency_cm-1": 178, "symmetry": "B2u", "allowed_in": "neither Raman nor infrared", "gruneisen_parameter": 2.68, "slope_cm-1_per_GPa": 5.0, "kinetic_energy_and_motion": "O 100%"}, {"frequency_cm-1": 183, "symmetry": "Eg", "allowed_in": "Raman", "gruneisen_parameter": 2.88, "slope_cm-1_per_GPa": 5.5, "kinetic_energy_and_motion": "O 92%"}, {"frequency_cm-1": 248, "symmetry": "Eu", "allowed_in": "infrared", "gruneisen_parameter": 1.35, "slope_cm-1_per_GPa": 3.5, "kinetic_energy_and_motion": "O 86%"}, {"frequency_cm-1": 327, "symmetry": "A2u", "allowed_in": "infrared", "gruneisen_parameter": 0.63, "slope_cm-1_per_GPa": 2.2, "kinetic_energy_and_motion": "O 77%"}, {"frequency_cm-1": 336, "symmetry": "Eu", "allowed_in": "infrared", "gruneisen_parameter": 0.91, "slope_cm-1_per_GPa": 3.2, "kinetic_energy_and_motion": "O 82%, Cu 18%"}, {"frequency_cm-1": 352, "symmetry": "B1g", "allowed_in": "Raman", "gruneisen_parameter": 1.07, "slope_cm-1_per_GPa": 3.9, "kinetic_energy_and_motion": "O 100%"}, {"frequency_cm-1": 371, "symmetry": "Eg", "allowed_in": "Raman", "gruneisen_parameter": 0.94, "slope_cm-1_per_GPa": 3.6, "kinetic_energy_and_motion": "O 87%"}, {"frequency_cm-1": 445, "symmetry": "A1g", "allowed_in": "Raman", "gruneisen_parameter": 0.78, "slope_cm-1_per_GPa": 3.6, "kinetic_energy_and_motion": "O 98%"}, {"frequency_cm-1": 596, "symmetry": "A1g", "allowed_in": "Raman", "gruneisen_parameter": 0.96, "slope_cm-1_per_GPa": 5.9, "kinetic_energy_and_motion": "O 100%; stretches Cu–O"}, {"frequency_cm-1": 607, "symmetry": "Eg", "allowed_in": "Raman", "gruneisen_parameter": 1.11, "slope_cm-1_per_GPa": 7.0, "kinetic_energy_and_motion": "O 86%; stretches Cu–O"}, {"frequency_cm-1": 615, "symmetry": "Eu", "allowed_in": "infrared", "gruneisen_parameter": 1.07, "slope_cm-1_per_GPa": 6.9, "kinetic_energy_and_motion": "O 87%; stretches Cu–O"}, {"frequency_cm-1": 633, "symmetry": "A2u", "allowed_in": "infrared", "gruneisen_parameter": 1.05, "slope_cm-1_per_GPa": 7.0, "kinetic_energy_and_motion": "O 70%, Cu 30%; stretches Cu–O"}], "bulk_modulus_GPa": 96, "percent_change_of_axes_for_1_percent_of_volume": {"a": 0.17, "c": 0.66}}, "ground_state": {"method": "r²SCAN", "program": "our DFT code", "energy_above_hull_meV_per_atom": 0, "magnetic_order_without_4f_moments": "antiferromagnetic"}, "notes_on_the_results": {"notes": ["In its harmonic spectrum, by frozen waves, a mode at Γ or on the zone's boundary is too soft, beside the calculation's noise, to be sure of its frequency or that it's real.", "The remaining notes are on the crystal's structure and ground state.", "Without a U, the gap in r²SCAN of a compound with moments on an open d shell can be several times too narrow."]}, "run_times": {"this_property": ["Our DFT code, r²SCAN relaxation in a fixed cell, 5 runs (24 atoms, 100 k-points, spin-polarised): from 21 s (1 step) to 82 s (6 steps) on 16 vCPUs (AMD EPYC), summing to 3.2 min.", "Our DFT code, r²SCAN finite-difference Γ-point phonons with their ground state, 4 runs (24 atoms, spin-polarised): from 27 min (100 k-points) to 88 min (432 k-points) on 16 vCPUs (Intel Xeon), summing to 4.3 h.", "Together these used 70 vCPU-hours."]}}